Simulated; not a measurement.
{"formula": "Y3Mg3Ir2Au", "space_group": "P-62m", "property": "relaxed structure and formation energy", "method": {"name": "r²SCAN", "program": "dft", "known_error": "On alloys and other crystals with few anions or none in our tests, it missed measured formation enthalpies by 0.05 eV per atom and volumes by 1.5% on average. Its competing phases and elements may have used any of our builds. Put on one zero, their energies agreed within 0.13 meV per atom in nine of ten, but about one magnetic run in fifty ended in another state."}, "notes": ["A learned potential took the relaxation's first steps, and DFT finished it. No distortion of lower symmetry was looked for, except any that an order of spins or orbitals brings, so the crystal may be unstable against one.", "The values with spin–orbit coupling rest on a further run, with no atom moved. All the others leave it out.", "The hull is built from a list of measured and predicted phases of these elements, in the same method. Most of those were relaxed by a learned potential and then loosely by DFT, which in a few left the potential's cell as it was.", "In our tests the cohesive energies of 22 transition metals missed by 0.4 eV per atom on average, and a compound carries its elements' errors in proportion.", "The states at the Fermi level are averaged over about 0.1 eV.", "The formation energy is relative to hcp Y (ferromagnetic in r²SCAN, unlike the real metal; the moments lower that metal by about 40 meV per Y atom), hcp Mg, fcc Ir and fcc Au.", "Our list of phases has no other structure of this formula, so none was compared."], "values": {"formation_energy_eV_per_atom": -0.714, "energy_above_hull_meV_per_atom": 8, "cohesive_energy_eV_per_atom": 4.62, "band_gap_eV": 0.0, "states_at_fermi_level_per_eV_per_atom": 0.61, "unenhanced_sommerfeld_coefficient_mJ_per_K2_per_mol_of_atoms": 1.43, "density_g_per_cm3": 8.06, "volume_Å3_per_atom": 21.07, "magnetic_order": "none", "formation_energy_with_spin_orbit_eV_per_atom": -0.713, "band_gap_with_spin_orbit_eV": 0.0, "states_at_fermi_level_with_spin_orbit_per_eV_per_atom": 0.56, "dimensions_of_bonding": 3, "is_polar": false, "nearest_neighbours_Å": {"Mg–Au": 2.74, "Mg–Ir": 2.8, "Y–Ir": 2.99}, "neighbours": {"Y": "4 Ir at 2.99 Å, 1 Au at 3.08 Å and 6 Mg (2 at 3.16 and 4 at 3.36 Å)", "Mg": "2 Au at 2.74 Å, 2 Ir at 2.80 Å, 6 Y (2 at 3.16 and 4 at 3.36 Å) and 2 Mg at 3.21 Å", "Ir": "3 Mg at 2.80 Å and 6 Y at 2.99 Å", "Au": "6 Mg at 2.74 Å and 3 Y at 3.08 Å"}, "shortest_distances_of_other_pairs_Å": {"Y–Y": 3.83}, "lowest_mixture_of_other_formulas": [{"formula": "YMgIr", "space_group": "Pnma", "share_of_atoms": 0.667, "formation_energy_eV_per_atom": -0.714, "structure_is_from": "OQMD"}, {"formula": "YMgAu", "space_group": "P-62m", "share_of_atoms": 0.333, "formation_energy_eV_per_atom": -0.738, "structure_is_from": "the Materials Project"}], "energy_above_that_mixture_meV_per_atom": 8}, "structure": {"cell": {"a": 7.362, "c": 4.04}, "sites": [["Y", "3f", 0.4181, 0, 0], ["Mg", "3g", 0.7485, 0, 0.5], ["Ir", "2d", "1/3", "2/3", 0.5], ["Au", "1a", 0, 0, 0]], "relaxed_in": "r²SCAN", "before_relaxation": {"source": "a calculated one from the Open Quantum Materials Database", "space_group": "P-62m", "cell": {"a": 7.402, "c": 4.044}, "sites": [["Y", "3f", 0.418, 0, 0], ["Mg", "3g", 0.7461, 0, 0.5], ["Ir", "2d", "1/3", "2/3", 0.5], ["Au", "1a", 0, 0, 0]]}}, "notes_on_the_results": {"notes": ["The relaxed crystal is itself among the listed phases, one from OQMD.", "No lower state came from starting with parallel or opposed spins."]}, "run_times": {"relaxation_and_ground_state": ["The learned potential PET-MAD, first guess at the structure, which DFT may not use (9 atoms): 11 s on 4 vCPUs (AMD EPYC).", "r²SCAN single point, 11 runs: from 9 s (9 atoms, 225 k-points, light settings) to 37 s (18 atoms, 5×5×5 k-mesh, spin-polarised, light settings) on 4 vCPUs (AMD EPYC), summing to 3.3 min.", "r²SCAN single point, 3 runs (18 atoms, spin-polarised, light settings): from 19 s (180 k-points) to 30 s (162 k-points) on 16 vCPUs (AMD EPYC), summing to 76 s.", "r²SCAN relaxation (9 atoms, 225 k-points, 5 steps): 23 s on 4 vCPUs (AMD EPYC).", "r²SCAN single point with band energies (9 atoms, 270 k-points, bands at 120 k-points): 13 s on 16 vCPUs (AMD EPYC).", "r²SCAN single point with density of states (9 atoms, 112 k-points, 896-point k-mesh for the density of states): 19 s on 4 vCPUs (AMD EPYC).", "r²SCAN+SOC single point with density of states (9 atoms, 112 k-points, 896-point k-mesh for the density of states): 21 s on 16 vCPUs (AMD EPYC).", "Together these used 46 vCPU-minutes."]}}